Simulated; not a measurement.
{"formula": "NaFe3V3O12", "space_group": "P1", "property": "spontaneous polarisation and its reversal", "method": {"name": "r²SCAN+U (U = 2.5 eV on Fe and 1 eV on V), with a search for a non-polar structure from which the Berry phase could be followed, at 0 K", "program": "The DFT code, with our own scripts for that search", "known_error": "The error of these figures isn't known, since our tests against measurement counted no such run."}, "notes": ["Of six far references that were found, DFT was given only the one that a learned potential, PET-OMat, chose after relaxing each itself. No value here is the potential's.", "References were sought only in the crystal's primitive cell. An antipolar order that needs a larger cell wasn't tried, and could lie far lower, even below the crystal.", "The search can miss a real ferroelectric, as in our tests it did NaNO₂, which reverses by turning its groups.", "The remaining notes are on the crystal's structure and ground state.", "In our tests on oxides, the gap in r²SCAN with a U missed measured ones by 0.5 eV on average, and was about as often too wide as too narrow.", "r²SCAN+U can choose the wrong magnetic order, or give one to a crystal that really has none."], "caution": "Some of these results are doubtful; see the notes after them.", "values": {"spontaneous_polarisation_μC_per_cm2": null, "switching_barrier_upper_bound_meV_per_atom": null, "polar_well_depth_upper_bound_meV_per_atom": null, "ideal_switching_field_upper_bound_MV_per_cm": null}, "structure": {"cell": {"a": 6.787, "b": 8.186, "c": 9.853, "alpha": 105.84, "beta": 104.81, "gamma": 101.88}, "sites": [["Na", "1a", -0.0124, -0.0035, -0.0015], ["Na", "1a", 0.4568, 0.9573, 0.9029], ["Fe", "1a", 0.1317, 0.5301, 0.8389], ["Fe", "1a", 0.2375, 0.2064, 0.6532], ["Fe", "1a", 0.4727, 0.2663, 0.4294], ["Fe", "1a", 0.5611, 0.6828, 0.4669], ["Fe", "1a", 0.7846, 0.743, 0.2422], ["Fe", "1a", 0.8919, 0.421, 0.0504], ["V", "1a", 0.1131, 0.7642, 0.5738], ["V", "1a", 0.2806, 0.8103, 0.1868], ["V", "1a", 0.3968, 0.3813, 0.115], ["V", "1a", 0.622, 0.5612, 0.7785], ["V", "1a", 0.7436, 0.1423, 0.7115], ["V", "1a", 0.9211, 0.1941, 0.3201], ["O", "1a", 0.0291, 0.6882, 0.1844], ["O", "1a", 0.0955, 0.6525, 0.6919], ["O", "1a", 0.1695, 0.2409, 0.4613], ["O", "1a", 0.1816, 0.4471, 0.0316], ["O", "1a", 0.2164, 0.9897, 0.685], ["O", "1a", 0.2571, 0.7883, 0.0089], ["O", "1a", 0.2806, 0.71, 0.4872], ["O", "1a", 0.3185, 0.0265, 0.2768], ["O", "1a", 0.3368, 0.1696, 0.0267], ["O", "1a", 0.3884, 0.4436, 0.7965], ["O", "1a", 0.4273, 0.4109, 0.3005], ["O", "1a", 0.5027, 0.7491, 0.2685], ["O", "1a", 0.5227, 0.1979, 0.6128], ["O", "1a", 0.5915, 0.5204, 0.5896], ["O", "1a", 0.6455, 0.4919, 0.1041], ["O", "1a", 0.6659, 0.7727, 0.8659], ["O", "1a", 0.7042, 0.9301, 0.6309], ["O", "1a", 0.7414, 0.2443, 0.4002], ["O", "1a", 0.7582, 0.1739, 0.8957], ["O", "1a", 0.839, 0.971, 0.2165], ["O", "1a", 0.8324, 0.4977, 0.8695], ["O", "1a", 0.8653, 0.7263, 0.4353], ["O", "1a", 0.9477, 0.3033, 0.2003], ["O", "1a", 0.9877, 0.2522, 0.7038]], "relaxed_in": "r²SCAN+U (U = 2.5 eV on Fe and 1 eV on V)", "starting_structure": "a measured one from the Crystallography Open Database"}, "ground_state": {"method": "r²SCAN+U", "program": "dft", "energy_above_hull_meV_per_atom": 13, "magnetic_order": "ferrimagnetic", "kind_of_order_is_decided_in_this_method": false}, "notes_on_the_results": {"notes": ["Those differ slightly, which adds to the error of any difference between the runs, and can by itself fail a check.", "This run failed a check, so its figures are only in these notes, as calculated, and aren't given as values. The non-polar structure that was found is so distant that, without a firm path to it, it says little of the polar well.", "No polarisation or barrier is given. The reference is a non-polar structure halfway to the reversed crystal, but a point on the way to it couldn't be calculated. Each atom is taken straight to a nearby place of its kind in the reversed copy, so routes on which a group turns far, and most on which layers slide, aren't tried.", "Relaxed with its symmetry held, the reference has space group P-1, and came out 92.6 meV per atom above the crystal.", "With its own axes and origin, it has a = 7.737 Å, b = 8.046 Å, c = 9.847 Å, alpha = 65.9°, beta = 75.55° and gamma = 85.94°, with Na at 1a (0, 0, 0), Na at 1c (0, 0.5, 0), Fe at 1d (0.5, 0, 0), Fe at 1f (0.5, 0, 0.5), Fe at 2i (0.1512, 0.3094, 0.4017), Fe at 2i (0.4267, 0.6329, 0.2328), V at 2i (0.1341, 0.9772, 0.2809), V at 2i (0.2529, 0.5545, 0.6002), V at 2i (0.4583, 0.7231, 0.8493), O at 2i (0.0294, 0.1901, 0.6121), O at 2i (0.0344, 0.5743, 0.693), O at 2i (0.0637, 0.1327, 0.1382), O at 2i (0.1976, 0.0782, 0.3857), O at 2i (0.2535, 0.5114, 0.4368), O at 2i (0.277, 0.5991, 0.9215), O at 2i (0.3174, 0.8711, 0.1967), O at 2i (0.3524, 0.376, 0.7203), O at 2i (0.3736, 0.4031, 0.2285), O at 2i (0.3741, 0.7423, 0.5395), O at 2i (0.4193, 0.928, 0.7185) and O at 2i (0.4865, 0.2455, 0.9973).", "This reference did relax, but we give no depth for the polar well where a calculation on its route failed or is in doubt.", "The search found only far references, which take a large shear, or a shift of over 1.2 Å for some atom or 0.56 Å as a root mean square. A real crystal may well not switch by so long a route.", "With a U this crystal's electrons have several states, which weren't searched again in the reference. That could therefore lie lower, so its energy, the well's depth and the field aren't given as values. Where a reference slides back into the crystal, it is relaxed again from a symmetric filling of the orbitals, which can leave it tens of meV per atom too high.", "The remaining notes are on the crystal's structure and ground state.", "Started from a learned potential's guess instead, DFT relaxes the crystal into another form, with space group P1 and 12.67 Å³ per atom, which is 9 meV per atom lower, and which the energy above the hull doesn't count."]}, "run_times": {"this_property": ["The learned potential PET-OMat, screening of polarisation-switching paths (38 atoms, 6 paths): 2.0 min on 4 vCPUs (AMD EPYC).", "r²SCAN+U relaxation, 3 runs (38 atoms, 45 k-points, spin-polarised): from 2.3 min (2 steps) to 33 min (27 steps) on 16 vCPUs (Intel Xeon), summing to 45 min.", "r²SCAN+U single point (38 atoms, 96 k-points, spin-polarised): 3.6 min on 16 vCPUs (Intel Xeon).", "r²SCAN+U relaxation, with its SCF unconverged (38 atoms, 45 k-points, spin-polarised): 12 min on 16 vCPUs (Intel Xeon).", "r²SCAN+U relaxation (38 atoms, 45 k-points, spin-polarised, 2 steps): 11 min on 32 vCPUs (Intel Xeon).", "r²SCAN+U single point, with its SCF unconverged (38 atoms, 96 k-points, spin-polarised): 18 min on 16 vCPUs (Intel Xeon).", "r²SCAN+U single point (38 atoms, 96 k-points, spin-polarised): 11 min on 32 vCPUs (Intel Xeon).", "r²SCAN+U single point with band energies, 2 runs (38 atoms, 96 k-points, spin-polarised): 4.6 min (bands at 14 k-points) and 4.8 min (bands at 89 k-points) on 16 vCPUs (Intel Xeon).", "r²SCAN+U single point with Berry-phase polarisation, 6 runs (38 atoms, 48 k-points, spin-polarised): 2.4 to 4.3 min each on 16 vCPUs (Intel Xeon), summing to 19 min.", "r²SCAN+U single point with Berry-phase polarisation, with its SCF unconverged, 2 runs (38 atoms, 48 k-points, spin-polarised): 17 to 23 min each on 16 vCPUs (Intel Xeon).", "Together these used 51 vCPU-hours."]}}